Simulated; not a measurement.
{"formula": "C26H30Cu2N4O10", "space_group": "P-1", "property": "effective masses", "method": {"name": "r²SCAN+rVV10 without spin–orbit coupling or phonons, as the bare bands' conductivity masses, averaged over each edge's carriers at 300 K", "program": "The DFT code and BoltzTraP2 26.3.1", "known_error": "We have no test on magnets or on bands as narrow as its electrons' and holes', whose masses depend strongly on the functional, and whose real carriers often hop as small polarons."}, "notes": ["A carrier's mass is the harmonic mean over directions.", "The distance to the next band is the least at one k-point, among the states within 0.1 eV of the edge.", "The moments are held in their order, which a real crystal may have lost at 300 K. Another order, even of nearly the same energy, can halve or double a heavy mass.", "Values are capped at 50 mₑ. A heavier mass is only rough, and the interpolation's noise can make it far too light.", "Coordinates of k are in the reciprocal axes of the conventional cell.", "The remaining notes are on the crystal's structure and ground state.", "r²SCAN binds monovalent Cu in oxides too weakly against divalent Cu and the metal, by about 0.1 eV for each Cu atom in our test against measurement. So it makes Cu₂O unstable against CuO and Cu, though the real one is stable.", "Without a U, the gap in r²SCAN+rVV10 of a compound with moments on an open d shell can be several times too narrow.", "r²SCAN+rVV10 can choose the wrong magnetic order, or give one to a crystal that really has none."], "caution": "Some of these results are doubtful; see the notes after them.", "structure": {"cell": {"a": 8.358, "b": 8.44, "c": 10.898, "alpha": 69.17, "beta": 67.89, "gamma": 75.51}, "sites": [["N", "2i", 0.183, 0.3296, 0.0326], ["N", "2i", 0.2343, 0.9023, 0.1905], ["H", "2i", 0.0232, 0.6484, 0.0375], ["H", "2i", 0.0407, 0.9626, 0.1019], ["H", "2i", 0.0813, 0.6351, 0.8663], ["H", "2i", 0.1133, 0.5483, 0.3384], ["H", "2i", 0.1912, 0.4617, 0.5473], ["H", "2i", 0.2014, 0.2813, 0.1268], ["H", "2i", 0.2319, 0.8691, 0.8924], ["H", "2i", 0.3115, 0.4457, 0.2486], ["H", "2i", 0.358, 0.5631, 0.4079], ["H", "2i", 0.361, 0.1777, 0.5476], ["H", "2i", 0.3686, 0.615, 0.696], ["H", "2i", 0.4419, 0.7962, 0.691], ["H", "2i", 0.4434, 0.8319, 0.264], ["H", "2i", 0.4677, 0.3141, 0.5685], ["H", "2i", 0.4607, 0.2568, 0.1229], ["Cu", "2i", 0.0727, 0.973, 0.3814], ["C", "2i", 0.0082, 0.4026, 0.0287], ["C", "2i", 0.1318, 0.2783, 0.4025], ["C", "2i", 0.1767, 0.9108, 0.0888], ["C", "2i", 0.2152, 0.4388, 0.3508], ["C", "2i", 0.2586, 0.8461, 0.5856], ["C", "2i", 0.2827, 0.857, 0.9738], ["C", "2i", 0.2953, 0.4472, 0.453], ["C", "2i", 0.3083, 0.3053, 0.917], ["C", "2i", 0.3995, 0.8362, 0.1812], ["C", "2i", 0.4143, 0.7377, 0.6275], ["C", "2i", 0.4259, 0.2928, 0.4931], ["C", "2i", 0.4543, 0.7866, 0.9657], ["C", "2i", 0.4857, 0.2263, 0.9275], ["O", "2i", 0.0382, 0.2365, 0.5272], ["O", "2i", 0.1346, 0.9052, 0.6756], ["O", "2i", 0.1629, 0.1943, 0.3176], ["O", "2i", 0.2598, 0.8662, 0.4649], ["O", "2i", 0.2814, 0.3466, 0.8052]], "relaxed_in": "r²SCAN+rVV10", "starting_structure": "a measured one from the Crystallography Open Database"}, "values": {"electron_mass_mₑ": "over 50", "electron_masses_by_direction_mₑ": {"at 7° from a": 41, "at 18° from the normal to the ac plane": "over 50", "normal to the ab plane": "over 50"}, "electron_mass_within_layers_mₑ": "over 50", "electron_density_of_states_mass_mₑ": 15, "effective_density_of_conduction_states_at_300_K_per_cm3": 1.4e+21, "conduction_bottom_at": "zone-boundary point k = (0.5, 0, 0.5)", "distance_to_the_next_conduction_band_of_its_spin_eV": 1.12, "hole_mass_mₑ": "over 50", "hole_masses_by_direction_mₑ": {"at 3° from c": "over 50", "at 11° from the normal to the bc plane": "over 50", "at 19° from the normal to the ac plane": "over 50"}, "hole_mass_within_layers_mₑ": "over 50", "hole_density_of_states_mass_mₑ": 21, "effective_density_of_valence_states_at_300_K_per_cm3": 2.5e+21, "valence_top_at": "zone-boundary point k = (0.5, 0.5, 0.5)", "distance_to_the_next_valence_band_of_its_spin_eV": 0.37}, "ground_state": {"method": "r²SCAN+rVV10", "program": "dft", "energy_above_hull_meV_per_atom": 170, "magnetic_order": "antiferromagnetic"}, "notes_on_the_results": {"notes": ["Electrons, whose edge lies at the zone-boundary point k = (0.5, 0, 0.5): 40.9 mₑ at 7° from a, 92 at 18° from the normal to the ac plane and 9700 normal to the ab plane, with a harmonic mean of 85. Within the layers the mass runs from 41.1 mₑ at 4° from a to 160 at 4° from [1−1−1], with a harmonic mean of 66, or 45.1 with the heavier counted as 50. Their density-of-states mass, with all bands and valleys, is 14.7 mₑ. At the edge's own wavevector, the next band of its spin lies 1.13 eV higher. Among the states within 0.1 eV of the edge, that vertical distance falls to about 1.12 eV.", "The valence band comes within 0.02 eV of its top at the zone-boundary point k = (0.5, 0, 0.5) too.", "Holes, whose edge lies at the zone-boundary point k = (0.5, 0.5, 0.5): 310 mₑ at 3° from c, 1700 at 11° from the normal to the bc plane and 5700 at 19° from the normal to the ac plane, with a harmonic mean of 740. Within the layers the mass runs from 380 mₑ along [011] to 1700 at 5° from the normal to the bc plane, with a harmonic mean of 630. Their band comes within 0.02 eV of that edge at the zone-boundary point k = (0.5, 0, 0.5), where the gap counts as direct. Their density-of-states mass, with all bands and valleys, is 21.3 mₑ. At the edge's own wavevector, the next band of its spin lies 0.42 eV lower. Among the states within 0.1 eV of the edge, that vertical distance falls to about 0.37 eV.", "The gap of these bands, 1.50 eV, is well under HSE06's, 4.00, but HSE06 can overstate the gaps of such compounds, so either may be the nearer."]}, "run_times": {"this_property": ["r²SCAN+rVV10 single point with band energies, 4 runs (72 atoms, 72 k-points, spin-polarised): from 2.0 min (bands at 50 k-points) to 6.0 min (bands at 320 k-points) on 16 vCPUs (AMD EPYC), summing to 17 min.", "BoltzTraP2, band interpolation and Boltzmann transport (72 atoms, 6 bands, 50 irreducible k-points): 3 s on 4 vCPUs (AMD EPYC).", "Together these used 4.4 vCPU-hours."]}}